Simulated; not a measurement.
{"formula": "Co2ZnIn", "space_group": "Pmmm", "property": "orbital make-up of the electronic states", "method": {"name": "r²SCAN, with Löwdin's projections of the states", "program": "our DFT code", "known_error": "In our tests on 61 crystals, our DFT code and VASP agreed within 0.05 eV on a centre and 1 point on a share nine times in ten, but another choice of orbitals often changes a share by 10 to 60% of itself, and typically moves a centre by 0.1 eV, or by 0.3 for an early metal's d and 0.7 for a metal's p."}, "notes": ["Our DFT code projects the states on free atoms' orbitals, made orthogonal by Löwdin's method, and our own script averages over energy, so counts and shares are approximate.", "A shell's centre is the mean energy of the middle 80% of its filled states, over all its element's atoms, and its marks are the means around their 10% and 90% points. Its count includes its share of the bonds, so a formally empty shell has one too.", "In our tests against measurement (in arXiv:1505.05245 and arXiv:2007.11150), r²SCAN put the d states of Zn and Cd 1.6 to 3.2 eV too high.", "Energies are from the Fermi level, and states are counted down to −12 eV, or −17 for Zn 3d, In 5s and In 5p. A shell may have gaps between its marks, so its centre is a mean and needn't be a level. Weight in a distant band can pull a mark far out, and the centre too.", "Densities of states are of both spins, and are converged to about 5%, except beside narrow peaks and in dips. Those at the Fermi level are averaged over about 0.1 eV, so beside a steep edge they take in its tail.", "The rest of the states lies in shells that aren't named, such as most elements' outer s, or in no orbital, as between the atoms. Most metals' empty p shells aren't projected on, so their neighbours' counts and shares take in part of that weight.", "These states are calculated without spin–orbit coupling, which would split In 5p.", "The remaining notes are on the crystal's structure and ground state.", "r²SCAN puts the magnetic metals Cr, Fe and Co too low in energy beside many of their compounds, so one that has been made can seem unstable, most of all where that element is among its competing phases.", "r²SCAN can give a metal moments that are too large, or that the real one lacks, and can choose the wrong order."], "caution": "The crystal's structure or ground state is in some doubt; see the notes after the results.", "structure": {"cell": {"a": 2.879, "b": 3.391, "c": 5.778}, "sites": [["Co", "2q", 0, 0, 0.2246], ["Zn", "1f", 0.5, 0.5, 0], ["In", "1h", 0.5, 0.5, 0.5]], "relaxed_in": "r²SCAN", "starting_structure": "a calculated one from the Alexandria database"}, "values": {"filled_shells": {"Co 3d": {"electrons_per_atom": 7.9, "centre_eV": -2.39, "lower_mark_eV": -4.0, "upper_mark_eV": -0.9}, "Zn 3d": {"electrons_per_atom": 10.0, "centre_eV": -7.55, "lower_mark_eV": -7.8, "upper_mark_eV": -7.1}, "In 5s": {"electrons_per_atom": 1.2, "centre_eV": -6.92, "lower_mark_eV": -10.0, "upper_mark_eV": -2.9}, "In 5p": {"electrons_per_atom": 2.7, "centre_eV": -4.22, "lower_mark_eV": -8.3, "upper_mark_eV": -1.1}}, "states_at_the_fermi_level_per_eV_per_atom": 0.36, "mean_states_per_eV_per_atom_in_ranges_from_the_fermi_level": {"−1.5 to 0 eV": 0.78, "−0.3 to 0 eV": 0.36, "0 to 0.3 eV": 0.42, "0 to 1.5 eV": 0.64}, "shares_at_the_fermi_level_percent": {"Co 3d": 62, "In 5p": 16, "In 5s": 3, "Zn 3d": 1, "the rest": 18}, "states_at_the_fermi_level_per_eV_per_atom_of_its_element": {"Co 3d": 0.45, "Zn 3d": 0.011, "In 5s": 0.036, "In 5p": 0.23}}, "ground_state": {"method": "r²SCAN", "program": "our DFT code", "energy_above_hull_meV_per_atom": 180, "magnetic_order": "ferromagnetic", "kind_of_order_is_decided_in_this_method": false}, "notes_on_the_results": {"notes": ["Within 1.5 eV of the Fermi level the density of states, per eV and atom and averaged over about 0.1 eV, is highest (1.59) at −0.90 eV. It stays above half of that from −1.38 to −0.73 eV. Within 1.5 eV of the Fermi level it is lowest (0.35) at −0.10 eV.", "The remaining notes are on the crystal's structure and ground state.", "The crystal's relaxation began in space group P4/mmm with 4 atoms in the primitive cell, and didn't keep that symmetry.", "The magnetic order is undecided, since an order that lay near or below parallel spins in rougher runs has no final run on this structure."]}, "run_times": {"this_property": ["Our DFT code, r²SCAN single point with density of states (8 atoms, 396 k-points, 2,736-point k-mesh for the density of states, spin-polarised): 83 s on 16 vCPUs (Intel Xeon)."]}}